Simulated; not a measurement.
{"formula": "Mg5IrAg", "space_group": "P4/mmm", "property": "plasma frequency and Fermi velocity", "method": {"name": "r²SCAN", "program": "The DFT code and BoltzTraP2 26.3.1", "known_error": "In our tests on 28 metals, its plasma frequencies missed the measured ones by 13% in the median and were mostly too high, most of all in the magnets Fe and FeSn, at 1.7 and 2.6 times the measured."}, "notes": ["BoltzTraP2 interpolated the bands from 356 irreducible k-points. The sums over the Fermi surface are at 300 K, without spin–orbit coupling. The plasma frequency is Drude's, unscreened. All electrons are taken to have one mean free path λ, which isn't calculated. Correlations that make electrons heavier are left out."], "values": {"plasma_frequency_eV": 5.77, "rms_fermi_velocity_1e5_m_per_s": 8.68, "resistivity_times_mean_free_path_1e-16_ohm_m2": 13.6, "lowest_plasma_frequency_eV": 5.39, "highest_plasma_frequency_eV": 5.94, "resistivity_times_mean_free_path_along_best_axis_1e-16_ohm_m2": 12.7, "resistivity_times_mean_free_path_along_worst_axis_1e-16_ohm_m2": 15.8}, "structure": {"cell": {"a": 4.601, "c": 6.467}, "sites": [["Mg", "1a", 0, 0, 0], ["Mg", "4i", 0, 0.5, 0.2851], ["Ir", "1b", 0, 0, 0.5], ["Ag", "1c", 0.5, 0.5, 0]], "relaxed_in": "r²SCAN", "starting_structure": "a calculated one from the Alexandria database"}, "ground_state": {"method": "r²SCAN", "program": "dft", "energy_above_hull_meV_per_atom": 63, "magnetic_order": "none"}, "notes_on_the_results": {"notes": ["The plasma frequency is 5.94 eV in the ab plane and 5.39 along c, with a root mean square of 5.77. On their own k-mesh, these sums have 0.33 states per eV and atom at the Fermi level.", "The resistivity times λ is 12.7 × 10⁻¹⁶ Ω m² in the ab plane and 15.8 along c, with a harmonic mean of 13.6."]}, "run_times": {"this_property": ["r²SCAN single point with band energies, 2 runs (7 atoms, 360 k-points): 8 s (bands at 60 k-points) and 8 s (bands at 144 k-points) on 4 vCPUs (AMD EPYC).", "r²SCAN single point with band energies, 3 runs (7 atoms, 360 k-points): from 8 s (bands at 356 k-points) to 9 s (bands at 320 k-points) on 16 vCPUs (AMD EPYC), summing to 25 s.", "BoltzTraP2, band interpolation and Boltzmann transport, 3 runs (7 atoms, 6 bands): from 12 s (60 irreducible k-points) to 13 s (356 irreducible k-points) on 4 vCPUs (AMD EPYC), summing to 37 s.", "Together these used 10 vCPU-minutes."]}}